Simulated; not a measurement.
{"formula": "Mg2ZnWN4", "space_group": "I-42m", "property": "lattice thermal conductivity", "of": {"temperature_K": 300}, "method": {"name": "the phonons' Boltzmann equation with three-phonon, four-phonon and isotope scattering, and wave-like tunnelling between branches, on forces from r²SCAN", "program": "The DFT code, phono3py 4.13 and FourPhonon 1.3, with our own scripts for the force constants", "known_error": "In our test of r²SCAN near 300 K on 44 crystals that are bonded in three dimensions, it lay typically 13% above single crystals' measured values and 50% above polycrystals', and one in ten was off by a factor of 2."}, "notes": ["Mg and Zn are ordered here on sites with like surroundings, over which a real sample may mix them at random. The conductivity is the ordered model's. Scattering by disorder is left out, so the disordered alloy's may be several times lower, above all where it mixes unlike masses.", "The conductivity is a mean over directions, for the perfect lattice as it is at 0 K, whether or not that survives to this temperature.", "The force constants were fitted to the forces in 140 randomly displaced supercells, with Born charges found by perturbation theory with r²SCAN.", "The strongest bonds set the cubic forces' share, which says little of a loosely held atom.", "The carriers' medians are weighted by the heat that each mode carries, and that of the free path needn't be the product of the other two. These medians follow whichever modes still carry the heat, so more scattering can raise them.", "Branches are counted from the lowest at each wavevector.", "The phonons' mesh has 1,210 wavevectors, and a listed mode's share of the heat is that of all its equivalent wavevectors together. The modes nearest Γ also stand for the longer waves that the mesh misses, so their shares, and those of the lowest frequencies, depend on the mesh.", "The grains' walls are taken to scatter every phonon. The values by axis within one grain include tunnelling.", "Wavevectors q are in the reciprocal axes of the conventional cell.", "The values leave out spin–orbit coupling.", "The remaining notes are on the crystal's structure and ground state.", "The gap in r²SCAN is typically 20 to 30% too narrow, by our tests."], "values": {"conductivity_W_per_m_K": 39, "conductivity_by_axis_W_per_m_K": {"a": 42, "b": 42, "c": 33}, "isotopically_pure_conductivity_W_per_m_K": 41, "conductivity_in_100_nm_grains_W_per_m_K": 15, "conductivity_by_axis_within_one_100_nm_grain_W_per_m_K": {"a": 16, "b": 16, "c": 11}, "frequency_below_which_heat_is_carried_in_100_nm_grains_cm-1": {"50%": 96, "90%": 240}, "percent_of_heat_by_the_lowest_three_branches_in_100_nm_grains": 78, "lattice_thermal_diffusivity_mm2_per_s": 17, "isochoric_heat_capacity_MJ_per_m3_K": 2.37, "heat_carriers": {"median_free_path_nm": 190, "median_speed_km_per_s": 3.4, "median_lifetime_ps": 51, "percent_of_heat_capacity_that_carries_half_the_heat": 1.4}, "frequency_below_which_heat_is_carried_cm-1": {"50%": 72, "90%": 127}, "percent_of_heat_by_frequency_cm-1": {"0 to 25": 11, "25 to 50": 18, "50 to 75": 24, "75 to 100": 24, "100 to 125": 14, "125 to 150": 2, "150 to 175": 1, "175 to 200": 1, "200 to 225": 2, "225 to 250": 2, "over 250": 3}, "percent_of_heat_by_branch": {"1": 36, "2": 34, "3": 21, "4": 1, "5": 0, "6": 0, "7 to 24": 8}, "modes_that_carry_the_most_heat": [{"branch": 2, "at": "q = (1/11, 0, 0)", "equivalent_wavevectors": 4, "frequency_cm-1": 24, "speed_km_per_s": 3.7, "lifetime_ps": 530, "percent_of_heat": 4.5}, {"branch": 3, "at": "q = (1/11, 0, 1/5)", "equivalent_wavevectors": 8, "frequency_cm-1": 59, "speed_km_per_s": 5.9, "lifetime_ps": 98, "percent_of_heat": 3.8}, {"branch": 1, "at": "q = (1/11, 0, 0)", "equivalent_wavevectors": 4, "frequency_cm-1": 23, "speed_km_per_s": 3.6, "lifetime_ps": 430, "percent_of_heat": 3.5}, {"branch": 3, "at": "q = (1/11, 0, 0)", "equivalent_wavevectors": 4, "frequency_cm-1": 37, "speed_km_per_s": 5.7, "lifetime_ps": 150, "percent_of_heat": 2.9}, {"branch": 3, "at": "q = (0, 0, 1/5)", "equivalent_wavevectors": 2, "frequency_cm-1": 42, "speed_km_per_s": 5.8, "lifetime_ps": 190, "percent_of_heat": 2.2}, {"branch": 2, "at": "q = (2/11, 1/11, 1/5)", "equivalent_wavevectors": 16, "frequency_cm-1": 54, "speed_km_per_s": 3.4, "lifetime_ps": 99, "percent_of_heat": 1.9}, {"branch": 3, "at": "q = (1/11, 1/11, 0)", "equivalent_wavevectors": 4, "frequency_cm-1": 57, "speed_km_per_s": 6.0, "lifetime_ps": 84, "percent_of_heat": 1.6}, {"branch": 2, "at": "q = (1/11, 0, 1/5)", "equivalent_wavevectors": 8, "frequency_cm-1": 38, "speed_km_per_s": 3.9, "lifetime_ps": 90, "percent_of_heat": 1.6}], "heat_capacity_weighted_anharmonic_linewidth_percent_of_frequency": 1.1, "cubic_forces_at_classical_thermal_displacements_percent_of_harmonic": 15, "four_phonon_percent_of_heat_carrying_phonons_scattering": 5, "tunnelling_percent_of_conductivity": 0}, "structure": {"cell": {"a": 4.647, "c": 9.357}, "sites": [["Mg", "4d", 0, 0.5, 0.25], ["Zn", "2a", 0, 0, 0], ["W", "2b", 0, 0, 0.5], ["N", "8i", 0.2319, 0.2319, 0.3842]], "relaxed_in": "r²SCAN", "starting_structure": "a calculated one from the Alexandria database"}, "ground_state": {"method": "r²SCAN", "program": "dft", "energy_above_hull_meV_per_atom": 32, "magnetic_order": "none"}, "notes_on_the_results": {"notes": ["The conductivity would be 5% higher without four-phonon scattering, and unchanged in the relaxation-time approximation.", "Our own correction for the longest sound waves, which phono3py's mesh samples poorly, gives 12% of the conductivity.", "By the fitted force constants, the lowest optical mode at Γ is 155 cm⁻¹, moving the atoms mostly along c, with 77% of its kinetic energy on Zn and 22% on W; and the lowest mode of the waves that double the cell, at the zone-boundary point q = (0, 0, 1), is 97 cm⁻¹, moving the atoms mostly perpendicular to c, with 54% of its kinetic energy on W, 34% on Zn and 10% on N. A mode can be low because its atoms are heavy, so these shares needn't show which atom is held most loosely.", "A separate calculation of its harmonic spectrum, by frozen waves, found no imaginary mode at its own wavevectors."]}, "run_times": {"this_property": ["Drawing of randomly displaced supercells: 1 s on 4 vCPUs (AMD EPYC).", "r²SCAN single point, 142 runs: from 6 s (24 atoms, 9 k-points) to 22 s (40 atoms, 12 k-points) on 4 vCPUs (AMD EPYC), summing to 30 min.", "r²SCAN single point, 2 runs (40 atoms, 16 k-points): 8 s each on 16 vCPUs (AMD EPYC).", "r²SCAN DFPT permittivity and Born charges with their ground state (8 atoms, 128 k-points, further k-points of its own for the field's response): 12 s on 4 vCPUs (AMD EPYC).", "phono3py and FourPhonon, phonon Boltzmann transport with three-phonon scattering and randomly sampled four-phonon processes, after a fit of force constants to given forces (8 atoms, 1,210 three-phonon q-points): 3.4 min on 16 vCPUs (AMD EPYC).", "Together these used 3.0 vCPU-hours."]}}